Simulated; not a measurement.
{"formula": "GaHf4Se8", "space_group": "R-3m", "property": "Bader charges", "method": {"name": "r²SCAN+rVV10, with Bader's analysis of the density", "program": "our DFT code", "known_error": "In our tests on over 100 crystals, our DFT code's and VASP's mean charges of an element differed by 0.01 e in the median, and by about 0.3 e at most, in perchlorates, where our DFT code's match a calculation with all the electrons."}, "notes": ["A Bader charge is not an oxidation state: in a salt it's usually smaller, and in an alloy it also counts how the atoms share the space.", "Our own script averages the atoms' charges, and gives any maximum of the density on a bond between two like atoms of a non-metal or metalloid to those atoms.", "Electrons between the atoms, as in an electride, count as an atom's unless the density has a maximum there.", "The values leave out spin–orbit coupling."], "values": {"mean_charges_e": {"Ga": 0.7, "Hf": 2.01, "Se": -1.09}, "mean_basin_volumes_Å3": {"Ga": 18.9, "Hf": 13.3, "Se": 32.6}}, "structure": {"cell": {"a": 7.459, "c": 20.822}, "sites": [["Ga", "3a", 0, 0, 0], ["Hf", "3b", 0, 0, 0.5], ["Hf", "9d", 0.5, 0, 0.5], ["Se", "6c", 0, 0, 0.2424], ["Se", "18h", 0.1657, 0.8343, 0.5767]], "relaxed_in": "r²SCAN+rVV10", "starting_structure": "a calculated one from the Alexandria database"}, "ground_state": {"method": "r²SCAN+rVV10", "program": "our DFT code", "energy_above_hull_meV_per_atom": 66, "magnetic_order": "none"}, "run_times": {"this_property": ["Our DFT code, r²SCAN+rVV10 single point with Bader charges (13 atoms, 320 k-points): 22 s on 16 vCPUs (AMD EPYC)."]}}